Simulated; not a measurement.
{"formula": "LiAlSi", "space_group": "F-43m", "property": "large polarons", "method": {"name": "r²SCAN, by Fröhlich's model and Feynman's solution of it, from the band masses, the Born charges and the vibrations at Γ", "program": "dft", "known_error": "In our tests on six simple semiconductors and halides, the electrons' coupling lay within 20% of the value that follows from measurements in five (listed by Devreese, arXiv:cond-mat/0004497) and was half of it in CuCl (whose measured phonon we took from memory), and holes, edges of d or f bands and compounds of Pb, Bi or Po weren't tested."}, "notes": ["Masses are in electron masses, at the polar phonons' energy from each band edge, and α is the Fröhlich coupling. The model leaves out short-range forces, which can trap a carrier whatever its α."], "caution": "Some of these results are doubtful; see the notes after them.", "values": {"electron_frohlich_coupling": 0.132, "electron_polaron_binding_meV": 6.9, "electron_polaron_mass_m_e": 0.27, "hole_frohlich_coupling": 0.14, "hole_polaron_binding_meV": 7.3, "hole_polaron_mass_m_e": 0.27, "mean_longitudinal_polar_phonon_meV": 52}, "structure": {"cell": {"a": 5.918}, "sites": [["Li", "4a", 0, 0, 0], ["Al", "4b", 0.5, 0.5, 0.5], ["Si", "4c", 0.25, 0.25, 0.25]], "relaxed_in": "r²SCAN", "starting_structure": "a measured one from the Crystallography Open Database"}, "ground_state": {"method": "r²SCAN", "program": "dft", "energy_above_hull_meV_per_atom": 0, "magnetic_order": "none"}, "notes_on_the_results": {"notes": ["ε∞ is 13.26 and ε₀ is 16.6, and 1/ε∞ − 1/ε₀, as a mean over directions, is 0.0152. The longitudinal polar modes that screen most lie at about 52 meV.", "Electrons, at X: the conductivity mass is 0.26, and α uses ⟨√m⟩² = 0.29. Summed over the polar modes, α is 0.13, and with a mean phonon of 52 meV the length √(ħ/2mω) is 16.0 Å. The polaron is bound by 6.9 meV, and its mass is 0.27. With the band's anisotropy, the coupling is taken to add to the polaron's mass as α = 0.15 would in a round band. By direction and band, the masses run from about 0.20 to 0.71 or more, so one mass stands for them only roughly.", "Holes, at Γ: the conductivity mass is 0.26, and α uses ⟨√m⟩² = 0.32, over 3 bands. Summed over the polar modes, α is 0.14, and with a mean phonon of 52 meV the length √(ħ/2mω) is 15.1 Å. The polaron is bound by 7.3 meV, and its mass is 0.27. With the band's anisotropy, the coupling is taken to add to the polaron's mass as α = 0.16 would in a round band. By direction and band, the masses run from about 0.082 to 2.1 or more, so one mass stands for them only roughly.", "With so narrow a calculated gap, ε∞ and a light band's mass can be far off, and the polarons' values with them.", "The remaining notes are on the crystal's structure and ground state.", "In r²SCAN, a gap as narrow as this crystal's is often half the real one, or less."]}, "run_times": {"this_property": ["r²SCAN DFPT Γ-point phonons, permittivity and Born charges with their ground state (3 atoms, 7×7×7 k-mesh, 12×12×12 k-mesh for the density and further k-points of its own for the field's response): 17 s on 4 vCPUs (AMD EPYC).", "r²SCAN single point with band energies, 3 runs (3 atoms, 432 k-points): from 4 s (bands at 7 k-points) to 5 s (bands at 49 k-points) on 4 vCPUs (AMD EPYC), summing to 14 s.", "Together these used 2.1 vCPU-minutes."]}}